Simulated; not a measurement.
{"formula": "CaYAsSe", "space_group": "R3m", "property": "infrared spectrum", "method": {"name": "r²SCAN+rVV10, from the harmonic vibrations at Γ and the Born charges, with the response to a field in r²SCAN", "program": "dft", "known_error": "In our tests of r²SCAN on 200 measured infrared and Raman lines of 41 crystals, half of the frequencies were within 1.6% and nine in ten within 7%, soft ones worst, but no intensity was compared with a measurement."}, "notes": ["By symmetry, the optical modes are 3A1 + 3E, seen in both Raman and infrared spectra.", "Only a few kinds of bond are examined in naming a mode's motion, so it may also stretch others.", "The lines are at their harmonic, transverse frequencies. Stability away from Γ wasn't calculated. Intensities are areas, averaged over directions and for a mole of the formula as it's written. A relative one has the largest as 100. Brackets give the direction of the field that is absorbed. Only the main shares of the kinetic energy are given."], "caution": "The crystal's structure or ground state is in some doubt; see the notes after the results.", "structure": {"cell": {"a": 4.145, "c": 20.466}, "sites": [["Ca", "3a", 0, 0, 0], ["Y", "3a", 0, 0, 0.4921], ["As", "3a", 0, 0, 0.7506], ["Se", "3a", 0, 0, 0.2446]], "relaxed_in": "r²SCAN+rVV10", "starting_structure": "a calculated one from the Alexandria database"}, "values": {"infrared_active_lines": 6, "strongest_line_cm-1": 187, "its_intensity_km_per_mol": 941, "total_intensity_km_per_mol": 1631, "highest_polar_longitudinal_frequency_cm-1": 265, "lines": [{"frequency_cm-1": 125, "symmetry": "E (⊥ c)", "relative_intensity": 21, "raman_active": true, "kinetic_energy": "Se 56%, Y 34%"}, {"frequency_cm-1": 148, "symmetry": "E (⊥ c)", "relative_intensity": 2, "raman_active": true, "kinetic_energy": "Ca 38%, Y 26%, As 23%", "motion": "stretches Y–As"}, {"frequency_cm-1": 165, "symmetry": "A1 (∥ c)", "relative_intensity": 21, "raman_active": true, "kinetic_energy": "Se 71%, Y 16%"}, {"frequency_cm-1": 187, "symmetry": "E (⊥ c)", "relative_intensity": 100, "raman_active": true, "kinetic_energy": "Ca 45%, As 44%", "motion": "stretches Ca–As"}, {"frequency_cm-1": 195, "symmetry": "A1 (∥ c)", "relative_intensity": 26, "raman_active": true, "kinetic_energy": "As 69%, Y 19%", "motion": "stretches Y–As and Ca–As"}, {"frequency_cm-1": 237, "symmetry": "A1 (∥ c)", "relative_intensity": 4, "raman_active": true, "kinetic_energy": "Ca 67%, Y 33%"}]}, "ground_state": {"method": "r²SCAN+rVV10", "program": "dft", "energy_above_hull_meV_per_atom": 79, "magnetic_order": "none"}, "notes_on_the_results": {"notes": ["The Born charges, as means over directions and each element's atoms, are 2.47 for Ca, 3.64 for Y, −3.35 for As and −2.76 for Se. A line's dipole needn't follow from the mean Born charges, since their principal values run from 2.65 to 4.13 for Y.", "The remaining notes are on the crystal's structure and ground state.", "At its size, the gap in r²SCAN+rVV10 is typically 20 to 40% too narrow, by our tests, and can be under half the real one."]}, "run_times": {"this_property": ["r²SCAN+rVV10 finite-difference Γ-point phonons with their ground state (4 atoms, 196 k-points): 19 s on 16 vCPUs (Intel Xeon).", "r²SCAN DFPT permittivity and Born charges with their ground state (4 atoms, 196 k-points, further k-points of its own for the field's response): 60 s on 4 vCPUs (Intel Xeon).", "Together these used 9.1 vCPU-minutes."]}}